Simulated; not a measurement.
{"material": "amorphous SiO₂/largely crystalline HfO₂ with an oxide layer of 75% P and 25% Dy", "family": "dipole layers between amorphous silica and largely crystalline hafnia", "design": {"dopant": "Dy", "codopant": "P", "share": 75}, "added_cations_1e14_per_cm2": {"Dy": 1.81, "P": 5.44}, "method": "Learned potentials made this structure. NEP89 quenched the two films, and PET-MAD relaxed them, and then, with every mass set to 25 u, melted the middle of the stack at 5000 K, held it at 3200 K for 4.5 ps, cooled it to 1400 K in 9 ps and then to 100 K, and relaxed it. r²SCAN in our DFT code at 500 eV (PAW, Γ point, dipole correction) then relaxed it for up to 12 steps, towards 0.12 eV/Å. Atoms tagged 0 stayed where the potentials put them, and those tagged 2 moved as one body. The undoped stacks' and crystalline oxides' values were calculated beforehand in our DFT code, with the same PAW files. A threshold shift is the vacuum step of a blank, which is the same stack with a layer of HfO₂, less this stack's. The learned potential is poor for open 4f shells, so it melted Y in place of Dy, and only the DFT relaxation tells the two apart. There Dy is trivalent, with its 4f electrons held in the core, so their levels are left out of the gap. In trials with P alone, no chain of bonds joined the silica to the hafnia in 3 of 16 cells. The shift of such a cell is that of two separate faces with the oxide between them, and not of a bonded gate stack.", "check_against_measurements": "This method missed its check: for six elements, differences between mean shifts were 0.32 V off, where 0.25 was allowed and predicting no change gives 0.44. That supports a large change's direction, and not its size. The other quantities are unchecked. Measured with Dy alone, in other stacks: about −0.25 V from a 1 nm cap, of which an unknown share reached the interface (Van Elshocht et al., Journal of Vacuum Science and Technology B 27, 209, 2009). No measured shift was compared for P.", "limits": "There is no silicon channel, gate metal or fixed charge, and the layer was put at the interface by hand. The potentials have no explicit long-range electrostatics. PET-MAD's energies favour large dipoles more than r²SCAN's do, so it probably exaggerates differences between layers. The slab's free faces can set its gap. The melt's height is fixed by an assumed volume for each oxide, which the added thickness mostly repeats.", "note": "This is one small glass. Its step scatters from glass to glass by 0.6 to 1.2 V, depending on the layer, so only the mean of many is a prediction. A state's shares are as our DFT code divides it among the atoms, and another division would give other shares.", "caution": "Some of these results are doubtful; see the notes after them.", "zero_of_the_shifts": "The blank only adds HfO₂ to HfO₂, which should shift nothing, yet its vacuum step lies 0.26 ± 0.05 V from that of the stack with no layer, for an unknown cause. So the zero of these shifts is unsure by about that much, and those from the blank were mostly more negative than the measured ones.", "threshold_shift_of_all_cells_V": {"mean": -0.463, "standard_error": 0.103, "cells": 126, "mean_from_the_stack_with_no_layer": -0.189}, "r2SCAN": {"vacuum_step_hafnia_less_silica_eV": -1.733, "slab_gap_eV": 3.779, "highest_filled_state_shares": {"O": 0.94, "Si": 0.0, "Hf": 0.01, "P": 0.05, "Dy": 0.0}, "lowest_empty_state_shares": {"O": 0.44, "Si": 0.0, "Hf": 0.56, "P": 0.0, "Dy": 0.0}, "threshold_shift_V": 0.311, "largest_force_left_eV_per_angstrom": 0.112, "dopants": {"Dy": {"effective_coordination_number": 3.97, "oxygen_bond_angstrom": 2.155, "share_of_its_oxygens_on_Si": 0.38, "share_of_its_oxygens_on_Hf": 0.12}, "P": {"effective_coordination_number": 3.93, "oxygen_bond_angstrom": 1.537, "share_of_its_oxygens_on_Si": 0.09, "share_of_its_oxygens_on_Hf": 0.65}}, "Si_O_Si_bridges": 45, "oxygens_on_one_Si": 6, "O_O_bonds": 0}, "structure_from_the_learned_potentials": {"cell_angstrom": [10.5, 10.5, 30.0], "elements": "O O Si O O O O O O Si Si O Si Si Si O O O Si O O O Si O O O Si Si O O Si O O O Si O Si O O Si O O O O O Si O Si O Si Si O O Si Si Si O O O O O Si O O O O Si Si O O O O Hf Hf O Hf O O Hf O Hf O O Hf Hf O Hf O Hf O O O O O O Hf O O O O O Hf O Hf O O Hf Hf O O Hf O O O O O O O O O Hf O O O O Hf O O Hf Hf Hf O O Hf O Hf Hf O O O O O Hf O O P O O Dy O P O Dy O O O O O O O P O O O P O O P O P", "tags": "10000100011111010100010000011110100100011101110110011100100100010010101011121212111122212122221111112211112121212221212212112212111122222222112211111111111111111111111111", "positions_angstrom": [[5.397, 4.711, 10.066], [2.27, 1.735, 8.298], [4.449, 5.534, 6.1], [8.019, 7.15, 5.108], [8.524, 3.012, 6.332], [0.599, 4.263, 10.373], [5.318, 6.712, 5.36], [0.569, 9.319, 8.548], [6.514, 10.289, 7.598], [2.962, 0.784, 9.433], [2.676, 10.052, 11.96], [5.758, 8.458, 9.552], [3.026, 4.828, 13.56], [4.432, 0.846, 13.752], [6.81, 8.898, 8.416], [9.363, 2.163, 10.831], [5.598, 1.404, 5.735], [8.327, 9.048, 9.033], [6.651, 0.181, 6.0], [6.735, 7.722, 7.306], [9.37, 0.597, 7.752], [4.013, 4.498, 12.301], [8.494, 4.187, 7.445], [1.124, 5.967, 8.223], [9.398, 8.479, 6.799], [2.342, 7.92, 7.077], [1.857, 1.486, 6.71], [9.698, 3.597, 10.076], [4.39, 1.354, 9.891], [1.916, 8.665, 12.265], [7.948, 2.845, 11.373], [7.057, 4.287, 8.145], [3.783, 6.82, 11.2], [2.818, 5.676, 6.006], [5.484, 4.293, 8.49], [2.078, 3.642, 13.925], [4.62, 2.615, 6.233], [8.17, 0.663, 5.563], [8.886, 5.684, 7.029], [5.614, 8.96, 11.092], [2.834, 0.477, 13.327], [6.123, 7.937, 12.185], [1.88, 10.378, 6.478], [4.117, 9.54, 11.443], [4.36, 1.963, 14.899], [1.455, 5.465, 9.722], [4.791, 5.529, 7.696], [2.312, 7.151, 11.891], [6.428, 10.388, 11.035], [1.972, 9.331, 7.712], [1.638, 6.504, 6.757], [8.431, 4.332, 10.863], [9.373, 2.008, 17.347], [4.103, 5.242, 10.857], [9.27, 1.555, 6.428], [6.573, 7.714, 5.686], [1.252, 6.7, 10.752], [0.367, 1.914, 6.151], [4.869, 4.063, 5.501], [6.661, 2.381, 10.553], [4.868, 2.918, 7.834], [9.285, 6.987, 6.146], [3.149, 9.836, 8.704], [7.25, 1.602, 15.202], [9.59, 3.572, 8.473], [6.321, 9.27, 5.213], [5.582, 1.26, 10.977], [9.541, 9.507, 8.055], [2.074, 0.519, 10.793], [3.066, 2.214, 5.913], [2.934, 4.839, 9.806], [0.346, 6.641, 5.755], [2.945, 2.475, 18.603], [8.358, 6.952, 20.545], [6.29, 1.919, 17.504], [3.154, 0.772, 23.355], [1.212, 6.831, 19.345], [8.404, 9.864, 22.876], [5.2, 7.523, 20.847], [6.653, 7.459, 24.889], [6.186, 1.91, 19.582], [1.018, 1.892, 18.788], [8.155, 6.626, 18.646], [5.521, 3.009, 16.048], [10.154, 6.02, 23.366], [3.15, 4.646, 24.84], [8.407, 3.355, 24.462], [5.27, 7.212, 15.77], [4.905, 8.607, 24.46], [7.658, 0.485, 19.003], [1.405, 7.136, 23.074], [4.902, 1.891, 23.069], [4.904, 7.138, 23.071], [3.152, 9.896, 24.823], [6.687, 0.874, 21.26], [8.302, 10.173, 20.684], [7.55, 3.254, 19.971], [4.18, 9.132, 20.343], [10.222, 10.373, 18.024], [7.005, 8.536, 20.721], [10.152, 7.458, 24.889], [3.154, 6.019, 23.366], [0.037, 3.831, 20.466], [1.304, 5.348, 20.613], [0.095, 0.036, 13.574], [9.678, 1.101, 21.167], [6.653, 6.022, 23.363], [6.855, 7.329, 17.373], [10.158, 2.206, 24.883], [5.359, 6.916, 18.913], [8.404, 8.61, 24.461], [3.348, 6.123, 17.103], [8.409, 4.614, 22.883], [1.408, 1.89, 23.064], [1.399, 9.862, 22.876], [4.719, 3.376, 19.518], [6.656, 9.902, 24.832], [3.73, 3.252, 17.07], [4.909, 9.863, 22.877], [10.159, 4.648, 24.84], [8.997, 3.026, 21.205], [3.154, 2.202, 24.889], [3.54, 6.071, 20.799], [2.961, 0.73, 21.124], [4.9, 4.612, 22.884], [4.903, 3.355, 24.464], [6.652, 6.088, 21.264], [6.654, 4.649, 24.834], [4.131, 5.231, 18.91], [7.886, 0.539, 16.974], [0.498, 8.516, 18.691], [2.34, 4.312, 19.196], [8.402, 7.139, 23.072], [10.156, 0.771, 23.356], [6.654, 2.208, 24.885], [1.404, 8.606, 24.461], [6.654, 0.773, 23.357], [3.156, 7.456, 24.892], [10.153, 9.9, 24.831], [8.405, 1.89, 23.069], [9.564, 8.65, 20.093], [4.133, 5.12, 14.85], [1.407, 3.355, 24.462], [1.404, 4.611, 22.881], [10.248, 5.831, 15.337], [3.288, 10.303, 19.979], [10.265, 7.814, 16.968], [5.186, 10.038, 14.22], [6.54, 8.461, 14.147], [9.448, 2.797, 14.567], [7.957, 2.783, 14.447], [7.609, 2.611, 12.932], [0.98, 1.904, 14.367], [8.14, 7.239, 15.705], [1.172, 1.318, 16.449], [10.159, 8.226, 14.517], [8.301, 9.469, 13.402], [6.934, 9.228, 17.083], [5.554, 5.093, 16.931], [2.092, 9.723, 19.21], [9.74, 7.156, 15.657], [7.106, 3.95, 14.976], [9.161, 10.24, 15.606], [10.033, 6.157, 21.306], [9.541, 9.68, 14.227], [4.104, 0.747, 18.989], [5.001, 1.597, 12.438], [0.194, 1.292, 17.641], [2.295, 6.25, 13.248], [4.482, 5.94, 16.119]]}, "structure_after_r2SCAN": {"cell_angstrom": [10.5, 10.5, 30.0], "elements": "O O Si O O O O O O Si Si O Si Si Si O O O Si O O O Si O O O Si Si O O Si O O O Si O Si O O Si O O O O O Si O Si O Si Si O O Si Si Si O O O O O Si O O O O Si Si O O O O Hf Hf O Hf O O Hf O Hf O O Hf Hf O Hf O Hf O O O O O O Hf O O O O O Hf O Hf O O Hf Hf O O Hf O O O O O O O O O Hf O O O O Hf O O Hf Hf Hf O O Hf O Hf Hf O O O O O Hf O O P O O Dy O P O Dy O O O O O O O P O O O P O O P O P", "tags": "10000100011111010100010000011110100100011101110110011100100100010010101011121212111122212122221111112211112121212221212212112212111122222222112211111111111111111111111111", "positions_angstrom": [[5.393, 4.725, 10.063], [2.27, 1.735, 8.298], [4.449, 5.534, 6.1], [8.019, 7.15, 5.108], [8.524, 3.012, 6.332], [0.562, 4.388, 10.402], [5.318, 6.712, 5.36], [0.569, 9.319, 8.548], [6.514, 10.289, 7.598], [3.004, 0.796, 9.416], [2.757, 10.152, 11.99], [5.767, 8.477, 9.566], [3.169, 5.035, 13.628], [4.554, 0.976, 13.729], [6.81, 8.898, 8.416], [9.388, 2.292, 10.904], [5.598, 1.404, 5.735], [8.328, 9.043, 9.03], [6.651, 0.181, 6.0], [6.735, 7.722, 7.306], [9.37, 0.597, 7.752], [4.168, 4.69, 12.382], [8.494, 4.187, 7.445], [1.124, 5.967, 8.223], [9.398, 8.479, 6.799], [2.342, 7.92, 7.077], [1.857, 1.486, 6.71], [9.691, 3.688, 10.072], [4.463, 1.322, 9.822], [1.967, 8.778, 12.265], [7.933, 2.959, 11.346], [7.057, 4.287, 8.145], [3.824, 6.922, 11.156], [2.818, 5.676, 6.006], [5.484, 4.293, 8.49], [2.251, 3.829, 13.999], [4.62, 2.615, 6.233], [8.17, 0.663, 5.563], [8.886, 5.684, 7.029], [5.659, 8.997, 11.101], [2.95, 0.58, 13.351], [6.177, 7.985, 12.206], [1.88, 10.378, 6.478], [4.181, 9.601, 11.469], [4.566, 2.13, 14.843], [1.468, 5.546, 9.747], [4.791, 5.529, 7.696], [2.368, 7.269, 11.873], [6.493, 10.412, 11.032], [1.972, 9.331, 7.712], [1.638, 6.504, 6.757], [8.388, 4.43, 10.784], [9.522, 2.342, 17.23], [4.147, 5.327, 10.882], [9.27, 1.555, 6.428], [6.573, 7.714, 5.686], [1.292, 6.807, 10.75], [0.367, 1.914, 6.151], [4.869, 4.063, 5.501], [6.714, 2.399, 10.487], [4.868, 2.918, 7.834], [9.285, 6.987, 6.146], [3.149, 9.836, 8.704], [7.381, 1.868, 15.21], [9.59, 3.572, 8.473], [6.321, 9.27, 5.213], [5.64, 1.278, 10.92], [9.541, 9.507, 8.055], [2.156, 0.606, 10.811], [3.066, 2.214, 5.913], [2.926, 4.88, 9.908], [0.346, 6.641, 5.755], [3.131, 2.88, 18.693], [8.592, 7.424, 20.659], [6.459, 2.236, 17.526], [3.398, 1.246, 23.44], [1.491, 7.301, 19.477], [8.647, 10.338, 22.961], [5.442, 8.0, 20.957], [6.896, 7.933, 24.975], [6.443, 2.357, 19.6], [1.2, 2.349, 18.58], [8.366, 7.051, 18.785], [5.619, 3.232, 16.037], [10.397, 6.494, 23.451], [3.393, 5.12, 24.925], [8.651, 3.829, 24.548], [5.498, 7.423, 15.855], [5.149, 9.081, 24.546], [7.909, 0.927, 19.055], [1.649, 7.61, 23.159], [5.146, 2.365, 23.155], [5.148, 7.612, 23.157], [3.395, 10.37, 24.908], [6.942, 1.383, 21.326], [8.533, 10.647, 20.752], [7.797, 3.708, 19.99], [4.349, 9.563, 20.455], [10.41, 10.76, 18.039], [7.224, 9.013, 20.85], [10.396, 7.932, 24.974], [3.398, 6.493, 23.452], [0.261, 4.251, 20.574], [1.529, 5.781, 20.716], [0.19, 0.195, 13.576], [9.914, 1.558, 21.251], [6.897, 6.496, 23.448], [7.063, 7.678, 17.479], [10.401, 2.68, 24.968], [5.577, 7.334, 19.03], [8.648, 9.084, 24.546], [3.565, 6.438, 17.221], [8.652, 5.088, 22.968], [1.652, 2.364, 23.149], [1.643, 10.336, 22.961], [4.966, 3.821, 19.515], [6.9, 10.376, 24.918], [3.831, 3.384, 17.048], [5.153, 10.337, 22.962], [10.402, 5.122, 24.926], [9.2, 3.473, 21.275], [3.398, 2.676, 24.975], [3.76, 6.515, 20.955], [3.19, 1.211, 21.212], [5.143, 5.086, 22.969], [5.147, 3.829, 24.55], [6.884, 6.554, 21.36], [6.898, 5.123, 24.92], [4.336, 5.681, 19.082], [8.042, 0.868, 16.996], [0.726, 8.957, 18.804], [2.57, 4.728, 19.312], [8.646, 7.613, 23.157], [10.399, 1.245, 23.442], [6.897, 2.682, 24.971], [1.648, 9.08, 24.546], [6.897, 1.247, 23.443], [3.4, 7.93, 24.977], [10.397, 10.374, 24.916], [8.649, 2.364, 23.155], [9.792, 9.105, 20.192], [4.25, 5.393, 14.941], [1.65, 3.829, 24.547], [1.648, 5.085, 22.966], [10.509, 6.099, 15.633], [3.5, 10.761, 20.078], [10.466, 8.168, 17.138], [5.349, 10.181, 14.189], [6.673, 8.574, 14.121], [9.504, 3.079, 14.401], [8.008, 3.04, 14.386], [7.553, 2.812, 12.908], [1.021, 2.134, 14.238], [8.371, 7.511, 15.866], [1.233, 1.526, 16.268], [10.401, 8.449, 14.683], [8.496, 9.456, 13.422], [7.123, 9.561, 17.259], [5.691, 5.281, 17.013], [2.28, 10.219, 19.32], [9.971, 7.431, 15.861], [7.176, 4.214, 14.924], [9.211, 10.452, 15.593], [10.269, 6.61, 21.393], [9.684, 9.822, 14.274], [4.333, 1.169, 19.085], [5.048, 1.675, 12.359], [0.355, 1.642, 17.51], [2.391, 6.411, 13.26], [4.672, 6.174, 16.219]]}, "notes_on_the_results": {"known_limit": "Where our DFT code holds a lanthanide's 4f shell in the core, it uses pslibrary's PAW files with an added f projector. That projector was set by agreement with VASP, so a repeat in VASP isn't wholly independent. "}, "run_times": ["melt and quench of 2 cells with the learned potential PET-MAD, 64 runs (170 atoms): 3,767 to 6,128 s each on 4 vCPUs (AMD EPYC).", "r²SCAN relaxation in our DFT code, 128 runs (170 atoms): 126 to 942 s each on 16 vCPUs (AMD EPYC, Intel Xeon).", "HSE06 single point in our DFT code, 4 runs (170 atoms): 458 to 932 s each on 16 vCPUs (AMD EPYC, Intel Xeon)."]}